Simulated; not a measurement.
{"formula": "Ca4IrAg", "space_group": "C2/c", "property": "electric field gradients and quadrupole couplings", "method": {"name": "r²SCAN", "program": "dft", "known_error": "These runs use's own PAW data, which differ from the ground state's."}, "notes": ["The gradients are for atoms at rest. Vzz is the tensor's principal value of largest size. A coupling is the size of eQVzz/h, for the isotope's tabulated quadrupole moment Q (Stone, IAEA, INDC(NDS)-0833, 2021). A site's number counts its element's sites in the structure's order.", "Spin–orbit coupling is left out, which can move the gradients at and beside Ir. In our tests it moved some heavy elements' by next to nothing, and Bi's in Bi₂Se₃ by over half."], "caution": "Some of these results are doubtful; see the notes after them.", "values": {"sites": {"Ca1": {"Vzz_1e21_V_per_m2": -2.21, "asymmetry": 0.16, "isotope": "43Ca", "quadrupole_coupling_size_MHz": 2.18, "highest_NQR_line_MHz": 0.466}, "Ca2": {"Vzz_1e21_V_per_m2": -2.46, "asymmetry": 0.74, "isotope": "43Ca", "quadrupole_coupling_size_MHz": 2.43, "highest_NQR_line_MHz": 0.491}, "Ir": {"Vzz_1e21_V_per_m2": -30.4, "asymmetry": 0.1, "Vzz_axis": "along c (towards a neighbouring Ir)", "isotope": "191Ir", "quadrupole_coupling_size_MHz": 600, "highest_NQR_line_MHz": 301}, "Ag": {"Vzz_1e21_V_per_m2": 3.08, "asymmetry": 0.81}}}, "structure": {"cell": {"a": 9.292, "b": 13.629, "c": 6.406, "beta": 121.04}, "sites": [["Ca", "8f", 0.1153, 0.1692, 0.0856], ["Ca", "8f", 0.2126, 0.4376, 0.2903], ["Ir", "4e", 0, 0.0009, 0.25], ["Ag", "4e", 0, 0.6368, 0.25]], "relaxed_in": "r²SCAN", "starting_structure": "a guess, made by putting other elements into another crystal's structure, and relaxing or resizing it with learned potentials"}, "ground_state": {"method": "r²SCAN", "program": "dft", "energy_above_hull_meV_per_atom": 1, "magnetic_order": "none"}, "notes_on_the_results": {"notes": ["By Löwdin's projections in the DFT code, Ir's d orbitals hold 8.34 electrons, and dxy + dx²−y² − (dxz + dyz)/2 − dz² is +0.12, with z along the axis of Vzz. These counts move charge from anions to cations, so they compare only between sites with like neighbours, and to about 0.03 electron. A positive imbalance makes Vzz more positive, but uneven p orbitals, which aren't counted, often outweigh it.", "The gradient at Ir is less sure than the known error says.", "At Ca1, Ca2 and Ag, a coarser mesh of k-points may change the gradient by up to a quarter, or by 0.04 × 10²¹ V/m² where it is small.", "Where the asymmetry is near 1, Vzz's sign and axis say little.", "The remaining notes are on the crystal's structure and ground state.", "The crystal's relaxation began in space group P-1 with 12 atoms in the primitive cell, and ended within 0.03 Å of the higher symmetry of space group C2/c."]}, "run_times": {"this_property": ["r²SCAN single point with electric field gradients (12 atoms, 630 k-points): 2.5 min on 16 vCPUs (Intel Xeon).", "r²SCAN single point with electric field gradients on a coarser k-mesh as a check (12 atoms, 288 k-points): 3.0 min on 4 vCPUs (Intel Xeon).", "r²SCAN single point (12 atoms, 288 k-points): 41 s on 16 vCPUs (AMD EPYC).", "Together these used 62 vCPU-minutes."]}}